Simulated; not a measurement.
{"formula": "AlAsO4", "space_group": "Cmmm", "property": "lattice thermal conductivity", "of": {"temperature_K": 300}, "method": {"name": "the phonons' Boltzmann equation with three-phonon, four-phonon and isotope scattering, and wave-like tunnelling between branches, on forces from r²SCAN", "program": "The DFT code, phono3py 4.13 and FourPhonon 1.3, with our own scripts for the force constants", "known_error": "In our test of r²SCAN near 300 K on 44 crystals that are bonded in three dimensions, it lay typically 13% above single crystals' measured values and 50% above polycrystals', and one in ten was off by a factor of 2."}, "notes": ["The conductivity is a mean over directions, for the perfect lattice as it is at 0 K, whether or not that survives to this temperature.", "The force constants were fitted to the forces in 156 randomly displaced supercells, with Born charges found by perturbation theory with r²SCAN.", "The strongest bonds set the cubic forces' share, which says little of a loosely held atom.", "The carriers' medians are weighted by the heat that each mode carries, and that of the free path needn't be the product of the other two. These medians follow whichever modes still carry the heat, so more scattering can raise them.", "The carriers' speed along a direction is only its part that way, and the figures that name no direction are of the mean.", "Branches are counted from the lowest at each wavevector.", "The phonons' mesh has 2,142 wavevectors, and a listed mode's share of the heat is that of all its equivalent wavevectors together. The modes nearest Γ also stand for the longer waves that the mesh misses, so their shares, and those of the lowest frequencies, depend on the mesh.", "Tunnelling between branches is in the conductivity, and is left out of the shares of the heat and of the medians.", "The grains' walls are taken to scatter every phonon. The values by axis within one grain include tunnelling.", "The crystal is taken as perfectly ordered, and any mixing of its elements on one kind of site, as in a solid solution, would usually lower the conductivity, and greatly if their masses differ widely.", "An element's sites are numbered in the order in which the structure lists them.", "Wavevectors q are in the reciprocal axes of the conventional cell.", "The remaining notes are on the crystal's structure and ground state.", "The gap in r²SCAN is typically 20 to 30% too narrow, by our tests."], "caution": "The crystal's structure or ground state is in some doubt; see the notes after the results.", "structure": {"cell": {"a": 5.993, "b": 6.339, "c": 2.827}, "sites": [["Al", "2a", 0, 0, 0], ["As", "2c", 0.5, 0, 0.5], ["O", "4h", 0.2003, 0, 0.5], ["O", "4i", 0, 0.3099, 0]], "relaxed_in": "r²SCAN", "starting_structure": "a calculated one from the Alexandria database"}, "values": {"conductivity_W_per_m_K": 50, "conductivity_by_axis_W_per_m_K": {"a": 54, "b": 27, "c": 68}, "isotopically_pure_conductivity_W_per_m_K": 50, "conductivity_in_100_nm_grains_W_per_m_K": 26, "conductivity_by_axis_within_one_100_nm_grain_W_per_m_K": {"a": 24, "b": 13, "c": 40}, "frequency_below_which_heat_is_carried_in_100_nm_grains_cm-1": {"50%": 209, "90%": 450}, "percent_of_heat_by_the_lowest_three_branches_in_100_nm_grains": 63, "lattice_thermal_diffusivity_mm2_per_s": 17, "isochoric_heat_capacity_MJ_per_m3_K": 2.98, "heat_carriers": {"median_free_path_nm": 70, "median_speed_km_per_s": 5.1, "median_lifetime_ps": 12, "percent_of_heat_capacity_that_carries_half_the_heat": 1.7}, "heat_carriers_along_the_best_direction": {"median_speed_km_per_s": 4.6, "median_lifetime_ps": 8.5, "percent_of_heat_capacity_that_carries_half_the_heat": 1.9}, "heat_carriers_along_the_worst_direction": {"median_speed_km_per_s": 3.4, "median_lifetime_ps": 12, "percent_of_heat_capacity_that_carries_half_the_heat": 0.6}, "frequency_below_which_heat_is_carried_cm-1": {"50%": 148, "90%": 380}, "percent_of_heat_by_frequency_cm-1": {"0 to 50": 14, "50 to 100": 21, "100 to 150": 17, "150 to 200": 16, "200 to 250": 10, "250 to 300": 6, "300 to 350": 4, "350 to 400": 3, "400 to 450": 3, "450 to 500": 2, "over 500": 3}, "percent_of_heat_by_branch": {"1": 28, "2": 25, "3": 25, "4": 6, "5": 3, "6": 2, "7 to 18": 11}, "modes_that_carry_the_most_heat": [{"branch": 1, "at": "q = (1/9, 0, 0)", "equivalent_wavevectors": 2, "frequency_cm-1": 24, "speed_km_per_s": 4.0, "lifetime_ps": 900, "percent_of_heat": 3.2}, {"branch": 1, "at": "q = (0, 1/7, 0)", "equivalent_wavevectors": 2, "frequency_cm-1": 30, "speed_km_per_s": 3.9, "lifetime_ps": 570, "percent_of_heat": 2.6}, {"branch": 3, "at": "q = (0, 0, 1/17)", "equivalent_wavevectors": 2, "frequency_cm-1": 74, "speed_km_per_s": 10, "lifetime_ps": 76, "percent_of_heat": 2.2}, {"branch": 3, "at": "q = (1/9, 0, 0)", "equivalent_wavevectors": 2, "frequency_cm-1": 70, "speed_km_per_s": 11, "lifetime_ps": 74, "percent_of_heat": 2.1}, {"branch": 3, "at": "q = (1/9, 1/7, 1/17)", "equivalent_wavevectors": 8, "frequency_cm-1": 110, "speed_km_per_s": 9.4, "lifetime_ps": 26, "percent_of_heat": 1.9}, {"branch": 2, "at": "q = (1/9, 0, 0)", "equivalent_wavevectors": 2, "frequency_cm-1": 39, "speed_km_per_s": 6.2, "lifetime_ps": 190, "percent_of_heat": 1.6}, {"branch": 3, "at": "q = (1/9, 0, 1/17)", "equivalent_wavevectors": 4, "frequency_cm-1": 98, "speed_km_per_s": 10, "lifetime_ps": 33, "percent_of_heat": 1.6}, {"branch": 3, "at": "q = (1/9, 1/7, 0)", "equivalent_wavevectors": 4, "frequency_cm-1": 79, "speed_km_per_s": 9.1, "lifetime_ps": 39, "percent_of_heat": 1.5}], "heat_capacity_weighted_anharmonic_linewidth_percent_of_frequency": 0.8, "cubic_forces_at_classical_thermal_displacements_percent_of_harmonic": 10, "four_phonon_percent_of_heat_carrying_phonons_scattering": 3, "tunnelling_percent_of_conductivity": 1}, "ground_state": {"method": "r²SCAN", "program": "dft", "energy_above_hull_meV_per_atom": 11, "magnetic_order": "none"}, "notes_on_the_results": {"notes": ["The conductivity would be 4% higher without four-phonon scattering, and unchanged in the relaxation-time approximation.", "Our own correction for the longest sound waves, which phono3py's mesh samples poorly, gives 11% of the conductivity.", "By the fitted force constants, the lowest optical mode at Γ is 181 cm⁻¹, with 100% of its kinetic energy on O (55% on O1 and 45% on O2); and the lowest mode of the waves that double the cell, at the zone-boundary point q = (1, 0, 0), is 147 cm⁻¹, moving the atoms mostly along a, with 57% of its kinetic energy on As, 26% on O (16% on O1 and 11% on O2) and 16% on Al. A mode can be low because its atoms are heavy, so these shares needn't show which atom is held most loosely.", "A separate calculation of its harmonic spectrum, by frozen waves, found no imaginary mode at its own wavevectors.", "The remaining notes are on the crystal's structure and ground state.", "The crystal lies 11 meV per atom above another structure of this formula, a measured one (COD 9008401) in space group P3_221."]}, "run_times": {"this_property": ["Drawing of randomly displaced supercells: 1 s on 4 vCPUs (Intel Xeon).", "r²SCAN single point, 160 runs: from 5 s (18 atoms, 20 k-points) to 22 s (30 atoms, 12 k-points) on 4 vCPUs (Intel Xeon), summing to 25 min.", "r²SCAN DFPT permittivity and Born charges with their ground state (6 atoms, 252 k-points, further k-points of its own for the field's response): 25 s on 4 vCPUs (Intel Xeon).", "phono3py and FourPhonon, phonon Boltzmann transport with three-phonon scattering and randomly sampled four-phonon processes, after a fit of force constants to given forces (6 atoms, 2,142 three-phonon q-points): 3.5 min on 16 vCPUs (Intel Xeon).", "Together these used 2.6 vCPU-hours."]}}